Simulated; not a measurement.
{"step": "Ta((CH3)3CN)(N(CH3)2)(NH)* → Ta((CH3)3CN)(HN(CH3)2)N*", "face": "ε-TaN(10-11)", "about": "Part of a network of reactions for the thermal atomic layer deposition of TaN on itself. The slab was cut from the crystal at rev-vdW-DF2's lattice (a = 5.210, c = 2.913 Å), and is 9.2 Å thick, with its lowest 58% of atoms held and N outermost. In rev-vdW-DF2 it had the lowest surface energy of 12 endings with the film's own formula, of 4 low-index faces that aren't polar, each in its smallest cell. In rev-vdW-DF2's tests of this slab with Cl, CO and an adatom, a finer k-mesh than the energies' moved an energy of adsorption by up to 0.02 eV (0.7%), a wider cell (where the site was the same) by 0.006 eV (0.3%), and more held layers by 0.03 eV (1.1%), where the percentages are of those energies' mean size. Vibrations are taken on a rigid slab, so by the reduced mass the stretch of a bond to one of its N, other than H's, can be a quarter or more too low. The film is taken to be this form of the crystal, though it may grow in another, or be amorphous.", "method": "Plane-wave PAW DFT in our DFT code. rev-vdW-DF2 made the structures and vibrations, from starts that learned potentials proposed, and r²SCAN+rVV10, optB88-vdW and RPBE are single points on those structures. optB88-vdW is close kin to rev-vdW-DF2, so their agreement shows little, and RPBE has no dispersion, so it binds large fragments too weakly. A star marks what is adsorbed. Each fragment is alone in its cell on a clean face, where a film that grows is crowded and rough. Energies are electronic, with no zero-point energy unless they say so. The slab is Ta84N84, with its lowest 98 atoms held, in a cell of 1.96 nm² by 27.5 Å, with a dipole correction. Its k-mesh is 2×2 shifted for structures and 2×2 shifted for energies, which are extrapolated from a Gaussian smearing of 0.2 eV. Each energy had a search for lower electronic states. rev-vdW-DF2's also tested for a magnet, and the other methods have spin only where it found one. Wavenumbers are with the slab held still, so by the reduced mass the stretch of a bond to one of its atoms is too low, by up to about half where that atom is much the lighter. Reactants and products are each at their lowest found, and apart, from runs that aren't among those timed here. Atoms count as bonded within 1.22 times the sum of their covalent radii plus 0.1 Å, and hollows of different stacking aren't told apart.", "search": "The learned potential PET-MAD began 18 scans and 40 guesses with the bonds half made, and refined the lowest, which it also tried at 24 other places. Another learned potential climbed from 32 copies of the lowest tops. DFT tried 1 of the lowest paths, and a lower one may exist. Moves between sites and conformers are taken to be faster than the step. One calculator jumped between all these structures, which is the likely cause of any warning on its trajectory's energy.", "known_errors": ["Against 15 barriers of small molecules on Ru, Rh, Ir and NiAl, derived from measurements (three are those of functionals that match molecular beams, one of them RPBE), the mean absolute error was 0.41 eV (46% of the mean size) in rev-vdW-DF2, 0.50 (55%) in r²SCAN+rVV10, 0.35 (39%) in optB88-vdW and 0.16 (18%) in RPBE. On average rev-vdW-DF2 put the 7 from the gas 0.56 eV (77%) too low, the 5 splittings on the surface 0.29 eV (31%) too low and the 3 recombinations 0.28 eV (22%) too high. In rev-vdW-DF2, 29 differences between them of over 0.2 eV (0.87 on average) were 58% off, and 86% had the right sign. So rev-vdW-DF2 missed our pass mark (0.2 eV and 25%, with differences under 50% off and 85% right in sign). RPBE met it. Trends between faces are barely tested. No measured case had a halogen, a precursor or a large ligand, or was on Mo or a silicide.", "In all 26 whole reactions that were checked against tabulated enthalpies (of metal halides, carbonyls and RuO₄), all four methods put the way from the gaseous precursor to the film too far uphill, by a mean 1.6 to 1.9 eV a molecule (47% to 57% of the mean size). Their spread doesn't show this error, and how it's shared among the steps is unknown.", "A random 162 steps were searched again on PET-MAD alone, about three times as hard and from another seed. In rev-vdW-DF2 its top was over 0.1 eV lower (about 14% of a typical barrier) in 24, and that much higher in 11. Only 10 of the lower ones were converged saddles that lead to the products, and those were at most 0.5 eV lower.", "As a test of the program alone, VASP made r²SCAN+rVV10 single points on the same structures for 1099 steps of smaller fragments without spin. Its barriers differed from our DFT code's by a mean 0.004 eV (0.6% of their mean size), and by at most 0.03."], "outcome": "The top is a saddle that was converged on DFT's forces, with a negative curvature along its mode. DFT relaxations from its two sides gave the structures before and after it. Those could stop at 0.05 eV/Å, so either may be a shelf and no true minimum.", "top_above_the_reactants_eV": {"rev-vdW-DF2": 1.51, "r²SCAN+rVV10": 1.68, "optB88-vdW": 1.62, "RPBE": 1.78, "range": "0.27 eV, 16% of their mean size (0.17 eV without RPBE)"}, "reaction_energy_eV": {"rev-vdW-DF2": 0.5, "r²SCAN+rVV10": 0.53, "optB88-vdW": 0.51, "RPBE": 0.66, "range": "0.16 eV, 29% of their mean size (0.03 eV without RPBE)", "signs": "agree"}, "rates": {"about": "By transition-state theory, at kT/h over the highest in free energy of the top and the two sides, with no tunnelling, diffusion or count of equivalent paths. Where two fragments meet, a constant is per site, and is to be multiplied by both coverages. The adsorbate's atoms vibrate harmonically on a rigid slab, with imaginary modes and those under 50 cm⁻¹ raised to that, which understates the entropy of what is loosely bound.", "°C": [200, 300, 400], "forward": {"rev-vdW-DF2_zero_point_change_to_the_top_eV": -0.1, "rev-vdW-DF2_prefactor_over_the_top_at_300_°C_per_s": "3.2e+12", "log10_rate_constant_per_s": {"rev-vdW-DF2": [-2.6, 0.1, 2.0], "r²SCAN+rVV10": [-4.3, -1.4, 0.7], "optB88-vdW": [-3.8, -0.9, 1.1], "RPBE": [-5.4, -2.2, 0.0], "range": [2.8, 2.3, 2.0], "range_without_RPBE": [1.7, 1.5, 1.3]}}, "backward": {"rev-vdW-DF2_zero_point_change_to_the_top_eV": -0.18, "rev-vdW-DF2_prefactor_over_the_top_at_300_°C_per_s": "7.9e+12", "log10_rate_constant_per_s": {"rev-vdW-DF2": [4.0, 5.6, 6.8], "r²SCAN+rVV10": [2.6, 4.4, 5.8], "optB88-vdW": [2.9, 4.7, 5.9], "RPBE": [2.9, 4.7, 6.0], "range": [1.4, 1.2, 1.0], "range_without_RPBE": [1.4, 1.2, 1.0]}}}, "in_rev-vdW-DF2": {"apart": {"Ta((CH3)3CN)(N(CH3)2)(NH)*": "Ta to 1 N and 4 Ta; N to 1 Ta; N to 2 Ta", "Ta((CH3)3CN)(HN(CH3)2)N*": "Ta to 1 N and 4 Ta; N to 1 Ta; N to 2 Ta"}, "along_the_path": {"before": {"eV_against_the_top_on_the_structures_mesh": -0.91, "parting_N25–H26_Å": 1.04, "forming_N20–H26_Å": 2.65, "bonded": "Ta to 2 N and 4 Ta; N to 1 Ta; N to 2 Ta"}, "top": {"eV_against_the_top_on_the_structures_mesh": 0.0, "parting_N25–H26_Å": 1.28, "forming_N20–H26_Å": 1.35, "bonded": "Ta to 2 N and 4 Ta; N to 1 Ta; N to 2 Ta"}, "after": {"eV_against_the_top_on_the_structures_mesh": -0.66, "parting_N25–H26_Å": 2.38, "forming_N20–H26_Å": 1.04, "bonded": "Ta to 2 N and 4 Ta; N to 1 Ta; N to 2 Ta"}}, "at_the_top": {"bonds_to_the_slab_Å": {"Ta1–N(s)": [2.02, 2.06], "Ta1–Ta(s)": [2.75, 3.09, 3.29, 3.35], "N15–Ta(s)": [2.07], "N25–Ta(s)": [2.04, 2.11]}, "own_bonds_Å": {"C2–C6": 1.53, "C6–C7": 1.53, "C6–C11": 1.54, "Ta1–N15": 2.02, "C6–N15": 1.5, "Ta1–N20": 2.16, "C16–N20": 1.46, "N20–C21": 1.46, "Ta1–N25": 2.25, "Ta1–H26": 2.12, "N20–H26": 1.35, "N25–H26": 1.28}, "bader_charge_e": -0.43, "bader_charges_e": {"Ta1": 2.12, "C2": 0.02, "C6": 0.34, "C7": -0.0, "C11": 0.02, "N15": -1.35, "C16": 0.33, "N20": -1.17, "C21": 0.32, "N25": -1.52}, "work_function_eV": {"clean": 4.27, "with_it": 3.6}, "d_band_centre_of_the_bonded_atoms_when_clean_eV": 0.92, "largest_move_of_a_slab_atom_Å": 0.18, "wavenumbers_cm-1": "1324i 38 44 68 82 96 116 125 133 157 179 186 195 217 222 240 253 266 273 290 305 347 364 381 480 486 499 529 565 669 771 891 900 909 915 928 1007 1011 1036 1054 1111 1116 1147 1196 1209 1225 1266 1335 1341 1368 1393 1414 1418 1419 1421 1427 1432 1440 1444 1444 1460 1461 1542 2883 2891 2911 2931 2934 2940 2947 2957 2969 2995 3000 3007 3011 3017 3041", "structure_Å": "Ta1 0.00 0.00 1.05; C2 2.90 -0.55 3.03; H3 3.50 -0.58 3.96; H4 1.96 -1.10 3.21; H5 3.46 -1.07 2.24; C6 2.62 0.90 2.61; C7 3.95 1.64 2.43; H8 3.77 2.68 2.12; H9 4.59 1.15 1.67; H10 4.51 1.65 3.38; C11 1.81 1.63 3.69; H12 1.55 2.64 3.35; H13 0.88 1.09 3.92; H14 2.40 1.72 4.62; N15 1.80 0.87 1.36; C16 -1.85 1.29 3.41; H17 -2.79 1.01 3.93; H18 -1.19 1.78 4.15; H19 -2.10 2.01 2.62; N20 -1.22 0.11 2.83; C21 -1.03 -0.99 3.78; H22 -0.35 -0.71 4.60; H23 -0.61 -1.87 3.27; H24 -1.99 -1.30 4.22; N25 -2.13 -0.53 0.53; H26 -1.97 -0.28 1.78; Ta(s) -1.11 -1.00 -1.26; Ta(s) 2.20 -1.51 -0.87; Ta(s) -1.53 2.30 -0.86; N(s) -0.03 0.87 -0.81; Ta(s) 1.93 1.91 -0.42; N(s) 0.41 -1.78 0.17; Ta(s) -3.77 0.08 -0.50"}}, "run_times": ["a search for a fragment's poses with the learned potential PET-MAD (194 atoms): 1,507 s on 16 vCPUs (AMD EPYC).", "a search for a step's saddles with the learned potential PET-MAD (194 atoms): 1,774 s on 16 vCPUs (Intel Xeon).", "rev-vdW-DF2 search for a saddle and its ends in our DFT code, with the learned potential PET-MAD choosing the steps (194 atoms): 6,419 s on 16 vCPUs (Intel Xeon).", "rev-vdW-DF2 relaxation of a slab in our DFT code (168 atoms): 202 s on 16 vCPUs (Intel Xeon).", "a run of our DFT code that needed more memory, 2 runs (168 to 194 atoms): 312 to 451 s each on 16 vCPUs (AMD EPYC).", "rev-vdW-DF2 single point on a slab in our DFT code, with a search for lower electronic states, 2 runs (168 to 194 atoms): 861 to 890 s each on 32 vCPUs (AMD EPYC).", "r²SCAN+rVV10 single point on a slab in our DFT code, with a search for lower electronic states, 2 runs (168 to 194 atoms): 889 to 1,000 s each on 16 vCPUs (AMD EPYC, Intel Xeon).", "optB88-vdW single point on a slab in our DFT code, with a search for lower electronic states, 2 runs (168 to 194 atoms): 388 to 496 s each on 16 vCPUs (Intel Xeon).", "RPBE single point on a slab in our DFT code, with a search for lower electronic states, 2 runs (168 to 194 atoms): 303 to 431 s each on 16 vCPUs (AMD EPYC, Intel Xeon).", "rev-vdW-DF2 single point on a slab in our DFT code, with a search for lower electronic states (168 atoms): 192 s on 16 vCPUs (AMD EPYC).", "searches for saddles and their ends with a learned potential, and not DFT (194 atoms): 29 s on one shared H100.", "rev-vdW-DF2 force constants of an adsorbate by finite differences in our DFT code, 5 runs (194 atoms): 3,208 to 8,734 s each on 16 vCPUs (AMD EPYC, Intel Xeon)."]}